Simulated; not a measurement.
{"formula": "Sc2Pd2Ge", "space_group": "C2/c", "property": "plasma frequency and Fermi velocity", "method": {"name": "r²SCAN", "program": "The DFT code and BoltzTraP2 26.3.1", "known_error": "In our tests on 28 metals, its plasma frequencies missed the measured ones by 13% in the median and were mostly too high, most of all in the magnets Fe and FeSn, at 1.7 and 2.6 times the measured."}, "notes": ["BoltzTraP2 interpolated the bands from 2341 irreducible k-points. The sums over the Fermi surface are at 300 K, without spin–orbit coupling. The plasma frequency is Drude's, unscreened. All electrons are taken to have one mean free path λ, which isn't calculated. Correlations that make electrons heavier are left out."], "values": {"plasma_frequency_eV": 2.29, "rms_fermi_velocity_1e5_m_per_s": 2.88, "resistivity_times_mean_free_path_1e-16_ohm_m2": 28.5, "lowest_plasma_frequency_eV": 1.99, "highest_plasma_frequency_eV": 2.65, "resistivity_times_mean_free_path_along_best_axis_1e-16_ohm_m2": 22.1, "resistivity_times_mean_free_path_along_worst_axis_1e-16_ohm_m2": 35.5}, "structure": {"cell": {"a": 9.147, "b": 5.829, "c": 7.054, "beta": 110.22}, "sites": [["Sc", "8f", 0.1649, 0.11, 0.1583], ["Pd", "8f", 0.1142, 0.373, 0.4623], ["Ge", "4e", 0, 0.7342, 0.25]], "relaxed_in": "r²SCAN", "starting_structure": "a calculated one from the Alexandria database"}, "ground_state": {"method": "r²SCAN", "program": "dft", "energy_above_hull_meV_per_atom": 40, "magnetic_order": "none"}, "notes_on_the_results": {"notes": ["The plasma frequency is 2.65 eV at 4° from [10−1], 2.16 along b and 1.99 at 20° from [101], with a root mean square of 2.29. On their own k-mesh, these sums have 0.42 states per eV and atom at the Fermi level.", "The resistivity times λ is 22.1 × 10⁻¹⁶ Ω m² at 7° from [10−1], 31.2 along b and 35.5 at 22° from [101], with a harmonic mean of 28.5."]}, "run_times": {"this_property": ["r²SCAN single point with band energies, 8 runs (10 atoms, 297 k-points): from 12 s (bands at 116 k-points) to 37 s (bands at 852 k-points) on 16 vCPUs (AMD EPYC), summing to 3.3 min.", "BoltzTraP2, band interpolation and Boltzmann transport, 4 runs (10 atoms, 5 bands): from 2 s (116 irreducible k-points) to 25 s (2,341 irreducible k-points) on 4 vCPUs (AMD EPYC), summing to 34 s.", "Together these used 55 vCPU-minutes."]}}